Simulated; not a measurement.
{"formula": "BaZn2(PO4)2", "space_group": "P2_1/c", "property": "point defect", "of": {"defect": "K on Ba's site"}, "method": {"name": "HSE06 supercell at one k-point, with the atoms held where r²SCAN left them after a search in PBEsol, and corrected for its size", "program": "VASP 6.6.1, with our DFT code for the band gap and the permittivities, and pydefect 0.10.1 for the correction", "known_error": "Only two deep acceptors' levels were checked, which were 0.06 and 0.13 eV deeper than measured; it binds localised holes less deeply than our study in r²SCAN, by up to 2 eV in the widest gaps."}, "notes": ["Charges from +1 to −1 were calculated, in a supercell of 104 atoms whose images lie 12.4 Å apart. There, at one mean-value k-point, away from Γ, VASP relaxed ten defect structures with PBEsol, and then, with r²SCAN, the best at each charge that the defect held. A relaxation stops, often at its first step in the second functional, once it is predicted to gain under 4 meV more in the first or 8 meV in the second, and that gain is counted. One that runs out of steps may have up to 50 meV left. The size correction (after Kumagai and Oba) uses a static permittivity of 6.7 to 7.2 by axis.", "Only the nearest neighbours are listed, so longer bonds may be left out.", "The remaining notes are on the crystal's structure and ground state.", "The gap in r²SCAN is typically 20 to 30% too narrow, by our tests."], "caution": "Some of these results are doubtful; see the notes after them.", "values": {"host_band_gap_eV": 6.11, "stable_charges": [0, -1], "further_charges_may_be_stable": true, "transition_levels": [{"charges": "0/-1", "above_valence_band_eV": 0.7, "below_conduction_band_eV": 5.42}]}, "structure": {"cell": {"a": 8.594, "b": 9.773, "c": 9.141, "beta": 91.41}, "sites": [["Ba", "4e", 0.2466, 0.0843, 0.1041], ["Zn", "4e", 0.085, 0.6814, 0.0586], ["Zn", "4e", 0.4271, 0.0745, 0.7102], ["P", "4e", 0.0578, 0.0888, 0.742], ["P", "4e", 0.4528, 0.7029, 0.0734], ["O", "4e", 0.0058, 0.0513, 0.3076], ["O", "4e", 0.045, 0.6328, 0.6294], ["O", "4e", 0.0521, 0.1921, 0.6159], ["O", "4e", 0.226, 0.0799, 0.8042], ["O", "4e", 0.297, 0.6528, 0.0096], ["O", "4e", 0.4216, 0.1933, 0.5443], ["O", "4e", 0.4446, 0.6462, 0.6237], ["O", "4e", 0.4947, 0.1111, 0.2962]], "relaxed_in": "r²SCAN", "starting_structure": "a measured one from the Crystallography Open Database"}, "ground_state": {"method": "r²SCAN", "program": "our DFT code", "energy_above_hull_meV_per_atom": 0, "magnetic_order": "none"}, "notes_on_the_results": {"notes": ["VASP then ran HSE06 on two of the defect's structures and on the perfect cell, with the atoms held. Those are the states that were stable in r²SCAN or might become so, and the hybrid hasn't tested any other charge. The valence-band top is the perfect cell's highest level, moved by r²SCAN's step from its k-point to the true top, and the gap of 6.1 eV is HSE06's by our DFT code.", "As the Fermi level rises through the gap, the defect's charge goes from 0 to −1. (0/−1) lies 0.70 eV above the valence-band top and 5.42 eV below the conduction-band bottom. No positive state was found to be stable in the gap (but no starting structure put a second hole into the first one's distortion).", "Counting from the valence-band top, the study from r²SCAN's energies, in the same gap, has (0/−1) at 1.63 eV. That study's energy at a charge of 0 isn't plain r²SCAN's, whose self-interaction tends to spread a carrier. The trapped hole's energy is taken from its orbital, as calculated in the same structure without that carrier.", "At a charge of −1, it has 8 O at 2.74 to 3.40 Å, where Ba had 8 O at 2.71 to 3.29 Å. At a charge of 0, with one unpaired electron and 85% of the atoms' spin on two O, it has 8 O at 2.73 to 3.40 Å, where Ba had 8 O at 2.71 to 3.29 Å.", "With self-interaction taken out, the study in r²SCAN traps a hole 1.63 eV from the valence-band top, at a charge of 0. Methods can differ by half an eV or more on such a carrier, even on one structure.", "HSE06 often makes so wide a gap too narrow, by a few tenths of an eV or, in the widest, by over 2 eV, so levels may lie further from one edge or both than is given, and one just inside the true gap may be missed."]}, "run_times": {"this_property": ["Our DFT code, r²SCAN single point (52 atoms, 16 k-points): 14 s on 16 vCPUs (AMD EPYC).", "Our DFT code, HSE06 single point (52 atoms, 8 k-points): 2.9 min on 32 vCPUs (AMD EPYC).", "Our DFT code, r²SCAN single point with band energies (52 atoms, 36 k-points, bands at 4 k-points): 22 s on 16 vCPUs (AMD EPYC).", "Our DFT code, r²SCAN DFPT Γ-point phonons, permittivity and Born charges with their ground state (52 atoms, 16 k-points, further k-points of its own for the field's response): 4.6 min on 16 vCPUs (AMD EPYC).", "pydefect, finite-size charge corrections, 21 runs: 2 to 3 s each on 4 vCPUs (AMD EPYC), summing to 50 s.", "Its runs, timed or not, include those on the perfect crystal, and the semilocal search for the defect's structures."]}}